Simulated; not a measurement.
{"formula": "LaPtSbO6", "space_group": "P312", "property": "lattice thermal conductivity", "of": {"temperature_K": 300}, "method": {"name": "the phonons' Boltzmann equation with three-phonon, four-phonon and isotope scattering, and wave-like tunnelling between branches, on forces from r²SCAN", "program": "The DFT code, phono3py 4.13 and FourPhonon 1.3, with our own scripts for the force constants", "known_error": "In our test of r²SCAN near 300 K on 44 crystals that are bonded in three dimensions, it lay typically 13% above single crystals' measured values and 50% above polycrystals', and one in ten was off by a factor of 2."}, "notes": ["The crystal is taken as perfectly ordered, and any mixing of its elements on one kind of site, as in a solid solution, would usually lower the conductivity, and greatly if their masses differ widely.", "The conductivity is a mean over directions, for the perfect lattice as it is at 0 K, whether or not that survives to this temperature.", "The force constants were fitted to the forces in 158 randomly displaced supercells, with Born charges found by perturbation theory with r²SCAN.", "The strongest bonds set the cubic forces' share, which says little of a loosely held atom.", "The carriers' medians are weighted by the heat that each mode carries, and that of the free path needn't be the product of the other two. These medians follow whichever modes still carry the heat, so more scattering can raise them.", "Branches are counted from the lowest at each wavevector.", "The phonons' mesh has 1,331 wavevectors, and a listed mode's share of the heat is that of all its equivalent wavevectors together. The modes nearest Γ also stand for the longer waves that the mesh misses, so their shares, and those of the lowest frequencies, depend on the mesh.", "Tunnelling between branches is in the conductivity, and is left out of the shares of the heat and of the medians.", "The grains' walls are taken to scatter every phonon. The values by axis within one grain include tunnelling.", "Wavevectors q are in the reciprocal axes of the conventional cell.", "The values leave out spin–orbit coupling.", "The remaining notes are on the crystal's structure and ground state.", "In our tests on compounds of Rh, Ir, Pd, Pt or Au with oxygen or a halogen, the gap in r²SCAN was typically 30 to 50% narrower than HSE06's, which may itself be too wide."], "structure": {"cell": {"a": 5.274, "c": 5.214}, "sites": [["La", "1a", 0, 0, 0], ["Pt", "1d", "1/3", "2/3", 0.5], ["Sb", "1f", "2/3", "1/3", 0.5], ["O", "6l", 0.3657, 0.0026, 0.2899]], "relaxed_in": "r²SCAN", "starting_structure": "a calculated one, made by putting other elements into a structure from the Materials Project or the Crystallography Open Database and relaxing it with the learned potential PET-OMat"}, "values": {"conductivity_W_per_m_K": 8.8, "conductivity_by_axis_W_per_m_K": {"a": 10, "b": 10, "c": 6.2}, "isotopically_pure_conductivity_W_per_m_K": 8.8, "conductivity_in_100_nm_grains_W_per_m_K": 5.8, "conductivity_by_axis_within_one_100_nm_grain_W_per_m_K": {"a": 6.6, "b": 6.6, "c": 4.2}, "frequency_below_which_heat_is_carried_in_100_nm_grains_cm-1": {"50%": 77, "90%": 207}, "percent_of_heat_by_the_lowest_three_branches_in_100_nm_grains": 71, "lattice_thermal_diffusivity_mm2_per_s": 3.9, "isochoric_heat_capacity_MJ_per_m3_K": 2.24, "heat_carriers": {"median_free_path_nm": 36, "median_speed_km_per_s": 2.6, "median_lifetime_ps": 14, "percent_of_heat_capacity_that_carries_half_the_heat": 2.0}, "frequency_below_which_heat_is_carried_cm-1": {"50%": 66, "90%": 164}, "percent_of_heat_by_frequency_cm-1": {"0 to 25": 8, "25 to 50": 24, "50 to 75": 26, "75 to 100": 20, "100 to 125": 5, "125 to 150": 4, "150 to 175": 5, "175 to 200": 1, "200 to 225": 2, "225 to 250": 0, "over 250": 5}, "percent_of_heat_by_branch": {"1": 23, "2": 26, "3": 31, "4": 3, "5": 2, "6": 4, "7 to 27": 12}, "modes_that_carry_the_most_heat": [{"branch": 3, "at": "q = (1/11, 0, 0)", "equivalent_wavevectors": 6, "frequency_cm-1": 39, "speed_km_per_s": 5.8, "lifetime_ps": 74, "percent_of_heat": 7.8}, {"branch": 3, "at": "q = (1/11, 0, 1/11)", "equivalent_wavevectors": 12, "frequency_cm-1": 48, "speed_km_per_s": 5.3, "lifetime_ps": 20, "percent_of_heat": 3.0}, {"branch": 1, "at": "q = (1/11, 0, 1/11)", "equivalent_wavevectors": 12, "frequency_cm-1": 22, "speed_km_per_s": 2.9, "lifetime_ps": 58, "percent_of_heat": 2.6}, {"branch": 2, "at": "q = (1/11, 0, 1/11)", "equivalent_wavevectors": 12, "frequency_cm-1": 24, "speed_km_per_s": 2.8, "lifetime_ps": 61, "percent_of_heat": 2.6}, {"branch": 3, "at": "q = (1/11, 1/11, 0)", "equivalent_wavevectors": 6, "frequency_cm-1": 66, "speed_km_per_s": 5.6, "lifetime_ps": 27, "percent_of_heat": 1.9}, {"branch": 3, "at": "q = (0, 0, 1/11)", "equivalent_wavevectors": 2, "frequency_cm-1": 28, "speed_km_per_s": 4.7, "lifetime_ps": 86, "percent_of_heat": 1.8}, {"branch": 3, "at": "q = (2/11, 0, 1/11)", "equivalent_wavevectors": 12, "frequency_cm-1": 79, "speed_km_per_s": 4.9, "lifetime_ps": 18, "percent_of_heat": 1.8}, {"branch": 3, "at": "q = (2/11, 0, 0)", "equivalent_wavevectors": 6, "frequency_cm-1": 76, "speed_km_per_s": 5.4, "lifetime_ps": 27, "percent_of_heat": 1.6}], "heat_capacity_weighted_anharmonic_linewidth_percent_of_frequency": 0.85, "cubic_forces_at_classical_thermal_displacements_percent_of_harmonic": 13, "four_phonon_percent_of_heat_carrying_phonons_scattering": 4, "tunnelling_percent_of_conductivity": 1}, "ground_state": {"method": "r²SCAN", "program": "dft", "energy_above_hull_meV_per_atom": 0, "magnetic_order": "none"}, "notes_on_the_results": {"notes": ["The conductivity would be 4% higher without four-phonon scattering, and 2% higher in the relaxation-time approximation.", "Our own correction for the longest sound waves, which phono3py's mesh samples poorly, gives 9% of the conductivity.", "By the fitted force constants, the lowest optical mode at Γ is 119 cm⁻¹, moving the atoms mostly perpendicular to c, with 74% of its kinetic energy on La and 14% on Pt; and the lowest mode of the waves that double the cell, at L, is 43 cm⁻¹, moving the atoms mostly perpendicular to c, with 44% of its kinetic energy on La, 22% on Pt, 19% on Sb and 15% on O. A mode can be low because its atoms are heavy, so these shares needn't show which atom is held most loosely.", "A separate calculation of its harmonic spectrum, by frozen waves, found no imaginary mode at its own wavevectors."]}, "run_times": {"this_property": ["Drawing of randomly displaced supercells: 1 s on 4 vCPUs (Intel Xeon).", "r²SCAN single point, 160 runs: from 11 s (27 atoms, 12 k-points) to 40 s (45 atoms, 2×2×2 k-mesh) on 4 vCPUs (AMD EPYC), summing to 54 min.", "r²SCAN single point, 2 runs (45 atoms, 12 k-points): 13 to 14 s each on 16 vCPUs (AMD EPYC).", "r²SCAN DFPT permittivity and Born charges with their ground state (9 atoms, 5×5×5 k-mesh, further k-points of its own for the field's response): 8 s on 16 vCPUs (AMD EPYC).", "phono3py and FourPhonon, phonon Boltzmann transport with three-phonon scattering and randomly sampled four-phonon processes, after a fit of force constants to given forces (9 atoms, 1,331 three-phonon q-points): 5.0 min on 16 vCPUs (Intel Xeon).", "Together these used 5.1 vCPU-hours."]}}